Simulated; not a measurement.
{"formula": "LaScPt", "space_group": "P4/nmm", "property": "orbital make-up of the electronic states", "method": {"name": "r²SCAN, with Löwdin's projections of the states", "program": "our DFT code", "known_error": "In our tests on 61 crystals, our DFT code and VASP agreed within 0.05 eV on a centre and 1 point on a share nine times in ten, but another choice of orbitals often changes a share by 10 to 60% of itself, and typically moves a centre by 0.1 eV, or by 0.3 for an early metal's d and 0.7 for a metal's p."}, "notes": ["Our DFT code projects the states on free atoms' orbitals, made orthogonal by Löwdin's method, and our own script averages over energy, so counts and shares are approximate.", "A shell's centre is the mean energy of the middle 80% of its filled states, over all its element's atoms, and its marks are the means around their 10% and 90% points. Its count includes its share of the bonds, so a formally empty shell has one too.", "Energies are from the Fermi level, and states are counted down to −12 eV, or −17 for La 5d and Sc 3d. A shell may have gaps between its marks, so its centre is a mean and needn't be a level. Weight in a distant band can pull a mark far out, and the centre too.", "Densities of states are of both spins, and are converged to about 5%, except beside narrow peaks and in dips. Those at the Fermi level are averaged over about 0.1 eV, so beside a steep edge they take in its tail.", "The rest of the states lies in shells that aren't named, such as most elements' outer s, or in no orbital, as between the atoms. Most metals' empty p shells aren't projected on, so their neighbours' counts and shares take in part of that weight.", "The d shells of La and Sc are wide enough to take in part of the neighbours' states, so their weight in the filled states and at the Fermi level can be too high.", "The f shell of La is empty in the free atom, so its count is mixed in from other states, and its weight in the filled states and at the Fermi level depends much on the projection.", "These states are calculated without spin–orbit coupling, which would split Pt 5d."], "structure": {"origin_choice": 2, "cell": {"a": 4.674, "c": 6.846}, "sites": [["La", "2c", 0.25, 0.25, 0.3778], ["Sc", "2a", 0.75, 0.25, 0], ["Pt", "2c", 0.25, 0.25, 0.7925]], "relaxed_in": "r²SCAN", "starting_structure": "a calculated one from the Alexandria database"}, "values": {"filled_shells": {"La 5d": {"electrons_per_atom": 2.4, "centre_eV": -1.55, "lower_mark_eV": -4.2, "upper_mark_eV": -0.1}, "La 4f": {"electrons_per_atom": 0.1, "centre_eV": -2.06, "lower_mark_eV": -3.9, "upper_mark_eV": -0.1}, "Sc 3d": {"electrons_per_atom": 1.8, "centre_eV": -2.02, "lower_mark_eV": -4.1, "upper_mark_eV": -0.2}, "Pt 5d": {"electrons_per_atom": 8.9, "centre_eV": -3.65, "lower_mark_eV": -4.0, "upper_mark_eV": -3.3}}, "states_at_the_fermi_level_per_eV_per_atom": 1.07, "mean_states_per_eV_per_atom_in_ranges_from_the_fermi_level": {"−1.5 to 0 eV": 0.79, "−0.3 to 0 eV": 1.42, "0 to 0.3 eV": 0.99, "0 to 1.5 eV": 0.9}, "shares_at_the_fermi_level_percent": {"La 5d": 43, "Sc 3d": 28, "Pt 5d": 5, "La 4f": 3, "the rest": 21}, "states_at_the_fermi_level_per_eV_per_atom_of_its_element": {"La 5d": 1.39, "La 4f": 0.098, "Sc 3d": 0.9, "Pt 5d": 0.16}}, "ground_state": {"method": "r²SCAN", "program": "our DFT code", "energy_above_hull_meV_per_atom": 0, "magnetic_order": "none"}, "notes_on_the_results": {"notes": ["Within 1.5 eV of the Fermi level the density of states, per eV and atom and averaged over about 0.1 eV, is highest (2.06) at the upper end of that range. Within 1.5 eV of the Fermi level it is lowest (0.21) at −0.70 eV.", "The remaining notes are on the crystal's structure and ground state.", "The crystal's relaxation began in space group C2/m with 6 atoms in the primitive cell, and ended within 0.03 Å of the higher symmetry of space group P4/nmm."]}, "run_times": {"this_property": ["Our DFT code, r²SCAN single point with density of states (6 atoms, 320 k-points, 1,960-point k-mesh for the density of states): 23 s on 16 vCPUs (AMD EPYC)."]}}